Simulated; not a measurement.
{"formula": "In2SnS4", "space_group": "Cmcm", "property": "band gap under pressure", "method": {"name": "r²SCAN, from cells of slightly less and more volume with the shape and atoms relaxed, at 0 K", "program": "dft", "known_error": "In our tests of r²SCAN on nine mostly stiff crystals without moments, the gap's dE/d ln V was on average 1.0 eV from the measured one and its dE/dP 7 meV per GPa, though a soft crystal's error per GPa can be many times that."}, "notes": ["The slopes leave out spin–orbit coupling, which can change them."], "caution": "Some of these results are doubtful; see the notes after them.", "values": {"gap_slope_with_pressure_meV_per_GPa": -40.7, "gap_slope_with_log_volume_eV": 2.64, "least_direct_gap_slope_with_log_volume_eV": -0.64, "hydrostatic_bulk_modulus_GPa": 65.0}, "structure": {"cell": {"a": 3.887, "b": 12.636, "c": 12.692}, "sites": [["In", "8f", 0, 0.3586, 0.0647], ["Sn", "4c", 0, 0.0958, 0.25], ["S", "4a", 0, 0, 0], ["S", "4c", 0, 0.447, 0.25], ["S", "8f", 0, 0.2706, 0.6166]], "relaxed_in": "r²SCAN", "starting_structure": "a calculated one from the Alexandria database"}, "ground_state": {"method": "r²SCAN", "program": "dft", "energy_above_hull_meV_per_atom": 50, "band_gap_eV": 0.33, "band_gap_with_spin_orbit_eV": 0.33, "magnetic_order": "none"}, "notes_on_the_results": {"notes": ["With 1% less and more volume (steps of 0.01 in ln V), and the shape and atoms relaxed, the pressure changes by +0.67 and −0.63 GPa, which is a bulk modulus of 65.0 GPa. Each 1% of volume changes a by 0.26%, b by 0.35% and c by 0.39%.", "The r²SCAN gap changes by −26 meV when squeezed and by +27 meV when stretched, so dE/d ln V is 2.64 eV and dE/dP is −40.7 meV per GPa.", "The least direct gap changes by +7 meV when squeezed and by −6 meV when stretched, so its dE/d ln V is −0.64 eV and its dE/dP is 9.9 meV per GPa.", "A slope of under 1 eV in the volume is within the method's error, so even its sign is unsure.", "The remaining notes are on the crystal's structure and ground state.", "Another structure of this formula, one built by analogy with a form of PbIn₂S₄, in space group Pnma, lies 28 meV per atom below the crystal.", "In r²SCAN, a gap as narrow as this crystal's is often half the real one, or less."]}, "run_times": {"this_property": ["r²SCAN relaxation in a fixed cell, 6 runs (14 atoms, 180 k-points): from 10 s (1 step) to 20 s (5 steps) on 16 vCPUs (AMD EPYC), summing to 1.7 min.", "r²SCAN single point with band energies, 3 runs (14 atoms, 80 k-points, bands at 34 k-points): 14 to 16 s each on 4 vCPUs (AMD EPYC), summing to 46 s.", "Together these used 30 vCPU-minutes."]}}